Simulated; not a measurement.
{"formula": "NiB", "space_group": "P2_12_12_1", "property": "orbital make-up of the electronic states", "method": {"name": "r²SCAN, with Löwdin's projections of the states", "program": "our DFT code", "known_error": "In our tests on 61 crystals, our DFT code and VASP agreed within 0.05 eV on a centre and 1 point on a share nine times in ten, but another choice of orbitals often changes a share by 10 to 60% of itself, and typically moves a centre by 0.1 eV, or by 0.3 for an early metal's d and 0.7 for a metal's p."}, "notes": ["Our DFT code projects the states on free atoms' orbitals, made orthogonal by Löwdin's method, and our own script averages over energy, so counts and shares are approximate.", "A shell's centre is the mean energy of the middle 80% of its filled states, over all its element's atoms, and its marks are the means around their 10% and 90% points. Its count includes its share of the bonds, so a formally empty shell has one too.", "Energies are from the Fermi level, and states are counted down to −12 eV, or −17 for B 2p. A shell may have gaps between its marks, so its centre is a mean and needn't be a level. Weight in a distant band can pull a mark far out, and the centre too.", "Densities of states are of both spins, and are converged to about 5%, except beside narrow peaks and in dips. Those at the Fermi level are averaged over about 0.1 eV, so beside a steep edge they take in its tail.", "The rest of the states lies in shells that aren't named, such as most elements' outer s, or in no orbital, as between the atoms. Most metals' empty p shells aren't projected on, so their neighbours' counts and shares take in part of that weight."], "caution": "The crystal's structure or ground state is in some doubt; see the notes after the results.", "values": {"filled_shells": {"Ni 3d": {"electrons_per_atom": 8.7, "centre_eV": -2.84, "lower_mark_eV": -5.4, "upper_mark_eV": -1.1}, "B 2p": {"electrons_per_atom": 2.7, "centre_eV": -6.06, "lower_mark_eV": -10.8, "upper_mark_eV": -2.0}}, "states_at_the_fermi_level_per_eV_per_atom": 0.42, "mean_states_per_eV_per_atom_in_ranges_from_the_fermi_level": {"−1.5 to 0 eV": 0.65, "−0.3 to 0 eV": 0.4, "0 to 0.3 eV": 0.41, "0 to 1.5 eV": 0.28}, "shares_at_the_fermi_level_percent": {"Ni 3d": 65, "B 2p": 28, "the rest": 7}, "states_at_the_fermi_level_per_eV_per_atom_of_its_element": {"Ni 3d": 0.54, "B 2p": 0.24}}, "structure": {"cell": {"a": 4.024, "b": 4.132, "c": 7.556}, "sites": [["Ni", "4a", 0.1173, 0.0713, 0.484], ["Ni", "4a", 0.1459, 0.6172, 0.6928], ["B", "4a", 0.1106, 0.5846, 0.4178], ["B", "4a", 0.148, 0.8512, 0.2265]], "relaxed_in": "r²SCAN", "starting_structure": "a calculated one from the Alexandria database"}, "ground_state": {"method": "r²SCAN", "program": "our DFT code", "energy_above_hull_meV_per_atom": 108, "magnetic_order": "none"}, "notes_on_the_results": {"notes": ["Within 1.5 eV of the Fermi level the density of states, per eV and atom and averaged over about 0.1 eV, is highest (1.43) at −1.40 eV. It stays above half of that from −2.73 to −1.07 eV, which reaches beyond those 1.5 eV. Within 1.5 eV of the Fermi level it is lowest (0.13) at +0.95 eV.", "The remaining notes are on the crystal's structure and ground state.", "Another structure of this formula, a measured one (COD 9008947) in space group Cmcm, lies 106 meV per atom below the crystal."]}, "run_times": {"this_property": ["Our DFT code, r²SCAN single point with density of states (16 atoms, 405 k-points, 2,304-point k-mesh for the density of states): 88 s on 16 vCPUs (Intel Xeon)."]}}